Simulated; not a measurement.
{"formula": "C8H14N18", "space_group": "P2_1/c", "property": "orbital make-up of the electronic states", "method": {"name": "r²SCAN+rVV10, with Löwdin's projections of the states", "program": "our DFT code", "known_error": "In our tests on 61 crystals, our DFT code and VASP agreed within 0.05 eV on a centre and 1 point on a share nine times in ten, but another choice of orbitals often changes a share by 10 to 60% of itself, and typically moves a centre by 0.1 eV, or by 0.3 for an early metal's d and 0.7 for a metal's p."}, "notes": ["Our DFT code projects the states on free atoms' orbitals, made orthogonal by Löwdin's method, and our own script averages over energy, so counts and shares are approximate.", "A shell's centre is the mean energy of the middle 80% of its filled states, over all its element's atoms, and its marks are the means around their 10% and 90% points. Its count includes its share of the bonds, so a formally empty shell has one too.", "What a shell has below the lowest energy that is counted, as in the 2s bands of N, O and F, is left out, so its count can be short.", "Energies are from the valence-band top, and states are counted down to −12 eV. A shell may have gaps between its marks, so its centre is a mean and needn't be a level. Weight in a distant band can pull a mark far out, and the centre too.", "The shares of the highest filled and the lowest empty state are means over any states that are degenerate with them. Those within 0.3 eV can differ, since a flatter band nearby can outweigh that state.", "The rest of the states lies in shells that aren't named, such as most elements' outer s, or in no orbital, as between the atoms.", "The remaining notes are on the crystal's structure and ground state.", "In a crystal of molecules, the gap in r²SCAN+rVV10 was typically 35 to 45% narrower than by G₀W₀ in our tests."], "values": {"filled_shells": {"C 2p": {"electrons_per_atom": 2.7, "centre_eV": -5.5, "lower_mark_eV": -9.8, "upper_mark_eV": -1.6}, "H 1s": {"electrons_per_atom": 0.6, "centre_eV": -6.42, "lower_mark_eV": -9.7, "upper_mark_eV": -3.9}, "N 2p": {"electrons_per_atom": 3.1, "centre_eV": -4.4, "lower_mark_eV": -9.3, "upper_mark_eV": -0.8}}, "shares_within_0.3_eV_of_the_valence_band_top_percent": {"N 2p": 76, "C 2p": 9, "the rest": 14}, "shares_within_0.3_eV_of_the_conduction_band_bottom_percent": {"N 2p": 95, "C 2p": 2, "the rest": 2}, "shares_of_the_highest_filled_state_percent": {"N 2p": 76, "C 2p": 9, "the rest": 15}, "shares_of_the_lowest_empty_state_percent": {"N 2p": 94, "C 2p": 3, "the rest": 3}}, "structure": {"cell": {"a": 5.664, "b": 6.965, "c": 19.045, "beta": 98.02}, "sites": [["C", "4e", 0.0159, 0.0413, 0.4078], ["C", "4e", 0.2416, 0.6137, 0.4712], ["C", "4e", 0.3687, 0.1249, 0.3478], ["C", "4e", 0.4183, 0.1003, 0.2799], ["H", "4e", 0.0219, 0.5224, 0.6528], ["H", "4e", 0.0847, 0.0921, 0.5944], ["H", "4e", 0.1046, 0.6635, 0.0946], ["H", "4e", 0.1438, 0.0495, 0.456], ["H", "4e", 0.3148, 0.0162, 0.1513], ["H", "4e", 0.4303, 0.6352, 0.2461], ["H", "4e", 0.4681, 0.185, 0.3955], ["N", "4e", 0.0572, 0.5212, 0.7857], ["N", "4e", 0.0832, 0.552, 0.5152], ["N", "4e", 0.1504, 0.0497, 0.3483], ["N", "4e", 0.193, 0.5552, 0.677], ["N", "4e", 0.2225, 0.0123, 0.2453], ["N", "4e", 0.2488, 0.5691, 0.4029], ["N", "4e", 0.4201, 0.7325, 0.4963], ["N", "4e", 0.4372, 0.6628, 0.3864], ["N", "4e", 0.4599, 0.2387, 0.5575]], "relaxed_in": "r²SCAN+rVV10", "starting_structure": "a measured one from the Crystallography Open Database"}, "ground_state": {"method": "r²SCAN+rVV10", "program": "our DFT code", "energy_above_hull_meV_per_atom": 374, "magnetic_order": "none"}, "run_times": {"this_property": ["Our DFT code, r²SCAN+rVV10 single point with density of states (80 atoms, 60 k-points, 240-point k-mesh for the density of states): 3.4 min on 16 vCPUs (Intel Xeon)."]}}